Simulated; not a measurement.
{"molecule": "ZrCl4(NH3)", "what": "The cross section and rate for the ionisation of amminetetrachlorozirconium by electrons, with its polarisability, in the gas", "formula": "H3Cl4NZr", "ligands": {"NH3": "ammine"}, "about": "Each species is calculated as one molecule in vacuum, in its lowest form found. Molecules are chosen to fill series, and some have never been made.", "series": ["The ions of MCl4(NH3), in the gas", "The ions of Zr(NH3)X4, in the gas", "The ions of ZrCl4L (L neutral), in the gas"], "method": {"structure": "The lowest form found of the neutral, a singlet, from starts that the learned potential OrbMol-v2 proposed. It was relaxed in ωB97X-D3(BJ), in PySCF.", "cross_section": "The binary-encounter-Bethe (BEB) model of Kim and Rudd (Phys. Rev. A 50, 3954), a formula with no fitted constant, on the binding and kinetic energies of Hartree–Fock orbitals from PySCF 2.15.1. Those are in def2-TZVP. The level with the largest share (93%) of the orbital that ωB97X-D3(BJ)'s ion lacks is moved to ωB97M-V's vertical ionisation energy, as is any that lies above that, and the others keep Hartree–Fock's energies, which are often too deep. The rates depend strongly on those levels, so they're rougher than the peak. It's the total over all the ions that a collision gives, but leaves out excitation followed by autoionisation. Orbitals of like energies are listed together. Atoms beyond Ne have that basis uncontracted, and SBKJC core potentials, after Huo and Kim (Chem. Phys. Lett. 319, 576). Ionisation from those cores is left out.", "on_G₀W₀'s_levels": "The same sum, on ωB97X-D3(BJ)'s orbitals in that basis, with their binding energies from PySCF's G₀W₀ (density-fitted, by analytic continuation), and with no level moved. Each estimates a band of the photoelectron spectrum, without spin–orbit coupling, though beyond about 20 eV a real band often breaks up into satellites. Levels that DFT puts deeper than 40 eV only keep DFT's energies, and are marked so. A level's make-up is Löwdin's, in the free atoms' orbitals.", "dipole_and_polarisability": "ωB97M-V without its VV10 term, in PySCF, with all electrons in x2c-TZVPPall and diffuse functions. The polarisability is the electronic part alone, from the dipole in small static fields."}, "checks_against_measurements": ["On 1 measured peak cross section of a transition metal's compound, BEB on Hartree–Fock's levels is off by 0.30 Å² (2.0%), but that is too few to judge. BEB on G₀W₀'s levels is off by 9.7%.", "The rates, and the cross sections away from the peak, aren't checked.", "On 23 measured first photoelectron bands of transition metals' compounds (mostly closed shells), G₀W₀ is off by a mean of 0.25 eV (2.6%) and at most 0.7 eV, which passes the limit of 5% that was set beforehand. Their deeper levels aren't checked.", "On 16 measured polarisabilities (of hydrides, halides, three metallocenes and OsO4), ωB97M-V is off by a mean of 0.31 Å³ (3.6%), which passes the limit of 6% that was set beforehand, as do its trends. It had no case like this one, so this counts as unchecked."], "vertical_ionisation_energy_eV": {"ωB97M-V": 11.12, "PBE0-D3(BJ)": 10.69, "r²SCAN-D4": 10.4, "B2GP-PLYP-D3(BJ)": 11.08, "CCSD(T)": 11.17}, "Hartree–Fock_orbitals_[binding_eV,kinetic_eV,electrons]": [[12.1, 23.9, 4, "moved to the ionisation energy"], [12.5, 27.6, 2], [12.6, 23.2, 2], [13.1, 22.8, 4], [13.5, 21.8, 4], [13.6, 25.9, 2], [14.1, 25.5, 4], [14.4, 24.6, 2], [16.0, 36.9, 2], [19.8, 36.0, 4], [29.0, 16.3, 6], [29.4, 14.9, 2], [33.8, 49.4, 2], [43.9, 40.5, 6], [71.3, 27.9, 2], [425.5, 601.8, 2]], "BEB_cross_section_Å²": {"12 eV": 0.211, "15 eV": 2.14, "20 eV": 6.74, "30 eV": 12.8, "50 eV": 17.7, "70 eV": 18.6, "100 eV": 18.1, "200 eV": 14.2, "500 eV": 8.23, "1000 eV": 4.97}, "its_peak": {"eV": 73, "Å²": 18.7}, "BEB_rate_coefficient_for_Maxwellian_electrons_m³_per_s": {"kT = 2 eV": {"value": 2.8e-16, "with_the_methods'_highest_and_lowest_ionisation_energies": [2.8e-16, 3.6e-16]}, "kT = 3 eV": {"value": 3e-15, "with_the_methods'_highest_and_lowest_ionisation_energies": [2.9e-15, 3.4e-15]}, "kT = 5 eV": {"value": 2.3e-14, "with_the_methods'_highest_and_lowest_ionisation_energies": [2.2e-14, 2.4e-14]}, "kT = 10 eV": {"value": 1.3e-13, "with_the_methods'_highest_and_lowest_ionisation_energies": [1.3e-13, 1.3e-13]}}, "on_G₀W₀'s_levels": {"G₀W₀_levels_[binding_eV,kinetic_eV,electrons,make-up]": [[11.3, 24.3, 4, "99% Cl 3p"], [11.6, 29.6, 2, "82% Cl 3p"], [11.7, 23.5, 2, "100% Cl 3p"], [12.2, 23.3, 4, "96% Cl 3p"], [12.5, 26.1, 2, "88% Cl 3p"], [12.6, 22.3, 4, "82% Cl 3p"], [13.0, 25.7, 4, "78% Cl 3p"], [13.3, 25.0, 2, "82% Cl 3p"], [14.5, 36.1, 2, "64% N 2p"], [18.6, 36.6, 4, "66% N 2p, 30% H 1s"], [24.2, 16.3, 6, "91% Cl 3s"], [24.5, 15.1, 2, "85% Cl 3s"], [29.7, 50.1, 2, "60% N 2s, 34% H 1s"], [38.6, 40.4, 6, "97% Zr 4p"], [62.7, 27.9, 2, "98% Zr 4s", "DFT's"], [394.1, 601.4, 2, "100% N 1s", "DFT's"]], "BEB_cross_section_Å²": {"12 eV": 0.227, "15 eV": 3.22, "20 eV": 8.39, "30 eV": 15.1, "50 eV": 20.3, "70 eV": 21.2, "100 eV": 20.4, "200 eV": 15.8, "500 eV": 9.08, "1000 eV": 5.46}, "its_peak": {"eV": 70, "Å²": 21.2}, "BEB_rate_coefficient_for_Maxwellian_electrons_m³_per_s": {"kT = 2 eV": 4e-16, "kT = 3 eV": 4e-15, "kT = 5 eV": 2.8e-14, "kT = 10 eV": 1.5e-13}, "agreement": "Its first level, at 11.29 eV, is 1% above ωB97M-V's vertical ionisation energy without its spin–orbit shift. Its peak is 14% above that on Hartree–Fock's levels, and its rate at kT = 3 eV is 34% above theirs."}, "in_ωB97M-V": {"dipole_moment_D": 5.35, "mean_polarisability_Å³": 16.3}, "atoms_in_ωB97X-D3(BJ)_Å": "Zr 0.000 0.000 0.000; Cl -0.352 2.300 0.233; Cl -1.684 -0.477 -1.568; Cl -0.360 -0.668 2.225; Cl 2.217 0.026 -0.777; N 0.346 -2.375 -0.241; H -0.485 -2.891 0.030; H 1.115 -2.691 0.342; H 0.564 -2.615 -1.203", "run_times": ["ωB97X-D3(BJ) relaxations of a neutral species, with its vibrations, and its single points in four functionals and with spin–orbit coupling, and its ions at that structure, its Hartree–Fock orbitals and its dipole in small fields, in PySCF (9 atoms): 690 s on 8 vCPUs (AMD EPYC).", "ωB97X-D3(BJ) single points of a neutral and its cation, with the neutral's Hartree–Fock orbitals and G0W0 levels, in PySCF (9 atoms): 105 s on 8 vCPUs (Intel Xeon)."]}